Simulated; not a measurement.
{"formula": "C5H6N2OSe", "space_group": "P2_1/c", "property": "refractive index and optical absorption", "method": {"name": "r²SCAN+rVV10 by independent particles, moved to HSE06's gap, without excitons, local fields, phonons or spin–orbit coupling", "program": "dft", "known_error": "In our tests on three crystals of molecules or rare-gas atoms the refractive index was 6 to 9% too high, partly because their relaxed cells are denser than the measured ones."}, "notes": ["Local fields, which are strong in a molecule or a molecular ion, would lower the index most along its bonds, and can halve the birefringence, though they hardly changed a carbonate's.", "The onsets rest on HSE06's gap, which is too narrow in such crystals, and leave out excitons, which lower a real edge and so take back much of that error, or reverse it. In our two tests, that gap lay 0.3 and 0.4 eV above the measured edge of absorption.", "Coordinates of k are in the reciprocal axes of the conventional cell.", "The remaining notes are on the crystal's structure and ground state.", "In a crystal of molecules, the gap in r²SCAN+rVV10 was typically 35 to 45% narrower than by G₀W₀ in our tests."], "structure": {"cell": {"a": 4.256, "b": 14.635, "c": 9.617, "beta": 89.3}, "sites": [["C", "4e", 0.0703, 0.1979, 0.0658], ["C", "4e", 0.1378, 0.6859, 0.5391], ["C", "4e", 0.168, 0.6525, 0.0795], ["C", "4e", 0.1701, 0.2125, 0.6018], ["C", "4e", 0.2501, 0.5948, 0.5847], ["H", "4e", 0.1115, 0.0772, 0.5498], ["H", "4e", 0.1155, 0.5716, 0.6761], ["H", "4e", 0.1605, 0.1407, 0.1242], ["H", "4e", 0.2203, 0.5457, 0.5009], ["H", "4e", 0.4074, 0.7508, 0.1887], ["H", "4e", 0.4957, 0.5974, 0.615], ["O", "4e", 0.3591, 0.192, 0.6937], ["N", "4e", 0.0391, 0.1422, 0.5244], ["N", "4e", 0.2508, 0.7397, 0.1089], ["Se", "4e", 0.33, 0.5552, 0.1738]], "relaxed_in": "r²SCAN+rVV10", "starting_structure": "a measured one from the Crystallography Open Database"}, "values": {"refractive_index_at_long_wavelengths": 1.94, "electronic_permittivity": 3.75, "refractive_index_at_589_nm": 2.03, "refractive_index_at_589_nm_by_polarisation": {"at 41° from a": 1.66, "along b": 2.16, "at 40° from c": 2.23}, "birefringence_at_long_wavelengths": 0.488, "birefringence_at_589_nm": 0.569, "abbe_number": 11, "onset_of_direct_absorption_at_1_per_μm_eV": 3.4, "onset_above_band_gap_eV": 0.18, "onset_of_direct_absorption_at_10_per_μm_eV": 3.48, "direct_absorption_at_589_nm_per_μm": 0, "efficiency_of_an_ideal_solar_cell_0.5_μm_thick_by_direct_absorption_percent": 1.6}, "ground_state": {"method": "r²SCAN+rVV10", "program": "dft", "energy_above_hull_meV_per_atom": 149, "magnetic_order": "none"}, "notes_on_the_results": {"notes": ["Every transition is moved up by 0.69 eV, which makes the least direct gap 3.40 eV, as in HSE06. The band gap in HSE06 is 3.21 eV, and without phonons nothing is absorbed between the two.", "The transition across r²SCAN+rVV10's least direct gap, at a point near k = (0.21, 0, 0.17), is weak: its Kane energy 2|p|²/m is 0.30 eV, as a mean over polarisations. The first transition at that point whose mean Kane energy is 1 eV or more lies 0.40 eV higher. But absorption is strong just above that gap, so the transition across the least direct gap doesn't describe the edge.", "The polarisations' onsets lie close together: their spread, from where one reaches 1 per μm to where all do, is 0.04 eV.", "Up to 10 eV, the mean ε₂, smoothed by 0.1 eV, has 6 peaks, of which the lowest in energy and the most prominent are 3.9 at 3.7 eV, 2.9 at 5.6 eV, 2.4 at 7.7 eV and 2.6 at 8.4 eV."]}, "run_times": {"this_property": ["HSE06 single point with band energies (60 atoms, 20 k-points, bands at 8 k-points): 59 s on 32 vCPUs (Intel Xeon).", "r²SCAN+rVV10 single point with independent-particle optics (60 atoms, 30 k-points, 261 bands, k·p interpolation between the k-points): 87 s on 16 vCPUs (Intel Xeon).", "r²SCAN+rVV10 single point with independent-particle optics (60 atoms, 30 k-points, 1 k-point for the optics, 84 empty bands): 25 s on 16 vCPUs (AMD EPYC).", "Together these used 61 vCPU-minutes."]}}